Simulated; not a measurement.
{"formula": "Y2Rh3PtGa4", "space_group": "P-4m2", "property": "Bader charges", "method": {"name": "r²SCAN, with Bader's analysis of the density", "program": "our DFT code", "known_error": "In our tests on over 100 crystals, our DFT code's and VASP's mean charges of an element differed by 0.01 e in the median, and by about 0.3 e at most, in perchlorates, where our DFT code's match a calculation with all the electrons."}, "notes": ["Sites are numbered by element in the order of the structure's list, and are given only where an element's atoms differ by 0.05 e or more.", "A Bader charge is not an oxidation state: in a salt it's usually smaller, and in an alloy it also counts how the atoms share the space.", "Our own script averages the atoms' charges, and gives any maximum of the density on a bond between two like atoms of a non-metal or metalloid to those atoms.", "Electrons between the atoms, as in an electride, count as an atom's unless the density has a maximum there.", "The values leave out spin–orbit coupling."], "structure": {"cell": {"a": 4.175, "c": 10.212}, "sites": [["Y", "2g", 0, 0.5, 0.2453], ["Rh", "1a", 0, 0, 0], ["Rh", "2g", 0, 0.5, 0.6306], ["Pt", "1b", 0.5, 0.5, 0], ["Ga", "1c", 0.5, 0.5, 0.5], ["Ga", "1d", 0, 0, 0.5], ["Ga", "2g", 0, 0.5, 0.8677]], "relaxed_in": "r²SCAN", "starting_structure": "a calculated one from the Alexandria database"}, "values": {"mean_charges_e": {"Y": 1.83, "Rh": -1.14, "Pt": -1.21, "Ga": 0.24}, "charges_of_unlike_sites_e": {"Rh1": -0.74, "Rh2": -1.34}, "mean_basin_volumes_Å3": {"Y": 15.6, "Rh": 21.9, "Pt": 22.6, "Ga": 14.6}}, "ground_state": {"method": "r²SCAN", "program": "our DFT code", "energy_above_hull_meV_per_atom": 39, "magnetic_order": "none"}, "run_times": {"this_property": ["Our DFT code, r²SCAN single point with Bader charges (10 atoms, 486 k-points): 51 s on 4 vCPUs (AMD EPYC)."]}}